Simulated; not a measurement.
{"formula": "Rb3Ta2AsS11", "space_group": "Cc", "property": "each d shell's own U and V, and the gap and moments with them", "method": {"name": "linear response for U and V in r²SCAN, starting from the crystal as relaxed in r²SCAN+rVV10", "program": "dft", "settings": {"element": "Ta"}, "run_in": "r²SCAN+U+V", "as_run": ["The DFT code calculated U and V by linear response in r²SCAN, without spin and with no atom moved, and repeated that until they were self-consistent."], "by_quantity": ["band gap: r²SCAN with its own U and V"], "in_general": "U, the repulsion within a d shell, and V, that with the ligands' p shells, come from their occupations' response to shifted levels, self-consistently in r²SCAN, on the ground state's structure and magnetic order. A U belongs to its functional and orbitals, here the 2+ ions'. Gaps missed measured ones by 0.4 eV on average in chlorides, bromides and chalcogenides, and 1 in oxides. MnF₂'s is over 3 eV too narrow. The DFT code calculates the states, their responses and each U and V. Our own scripts take means, gaps and orbitals' shares from its outputs, and the middle of any V that it gives only as a range.", "caveats": ["U and V are calculated, but the orbitals on which they act were chosen here partly for giving gaps nearer to some measured ones, perhaps including this crystal's."]}, "notes": ["The DFT code calculated U and V by linear response in r²SCAN, without spin and with no atom moved, and repeated that until they were self-consistent."], "structure": {"cell": {"a": 14.492, "b": 12.793, "c": 9.602, "beta": 99.45}, "sites": [["Rb", "4a", 0, 0.0655, 0], ["Rb", "4a", 0.1175, 0.4188, 0.7573], ["Rb", "4a", 0.2478, 0.0782, 0.6701], ["Ta", "4a", 0.1998, 0.2303, 0.2773], ["Ta", "4a", 0.3851, 0.2928, 0.091], ["As", "4a", 0.4656, 0.1568, 0.8296], ["S", "4a", 0.0317, 0.1672, 0.681], ["S", "4a", 0.0959, 0.3047, 0.074], ["S", "4a", 0.1177, 0.3424, 0.4293], ["S", "4a", 0.1328, 0.0826, 0.3308], ["S", "4a", 0.202, 0.2085, 0.0217], ["S", "4a", 0.2986, 0.4566, 0.0359], ["S", "4a", 0.3052, 0.4057, 0.2415], ["S", "4a", 0.332, 0.2509, 0.473], ["S", "4a", 0.3658, 0.1673, 0.3024], ["S", "4a", 0.3997, 0.3151, 0.8379], ["S", "4a", 0.4012, 0.1032, 0.0196]], "relaxed_in": "r²SCAN+rVV10", "starting_structure": "a measured one from the Crystallography Open Database"}, "values": {"mean_U_by_linear_response_in_r²SCAN_in_eV": 2.79, "mean_V_to_the_ligands_by_linear_response_in_r²SCAN_in_eV": 0.28, "band_gap_by_r²SCAN+U+V_in_eV": 2.23, "band_gap_by_r²SCAN+U_with_its_own_U_and_no_V_in_eV": 2.17, "largest_moment_of_an_atom_by_r²SCAN+U+V_in_μB": 0}, "notes_on_the_results": {"notes": ["U: Ta1 2.76 and Ta2 2.83 eV. V: Ta–S 0.47 to 0.52 eV at 2.22 Å and 0.16 eV at 2.84 Å, with 0.10 to 0.46 eV at lengths between.", "Raising the d levels of one Ta atom drives electrons out of its shell at 0.597 per eV with the potential held, and at 0.217 once the other electrons have responded, on average over the Ta atoms. U is roughly the difference of those two rates' reciprocals.", "Occupations of the natural d orbitals, out of 1: Ta1, 3.30 electrons, 0.39, 0.37, 0.35, 0.27 × 2 of each spin; Ta2, 3.25 electrons, 0.40, 0.37, 0.32, 0.28, 0.26 of each spin.", "Band gap: U and V give 2.23 eV, the same U alone gives 2.17 eV, and plain r²SCAN gives 2.12 eV.", "Within 0.3 eV of the k-mesh's band edges, the valence band is 90% S p and 3% As p, and the conduction band 51% S p, 17% As p, 15% Ta d and 17% other orbitals. Here d is counted on the 2+ ions' orbitals, and the other orbitals are all the rest, such as s bands and the other cations' empty shells."]}, "run_times": {"this_calculation": ["r²SCAN+U+V self-consistent Hubbard parameters by DFPT with ground states and bands (34 atoms, 2 k-points, 2-point q-mesh): 26 min on 32 vCPUs (Intel Xeon)."]}}